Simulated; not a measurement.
{"formula": "Fe10OF19", "space_group": "P1", "property": "band gap", "method": {"name": "HSE06, without phonons or spin–orbit coupling", "program": "dft", "known_error": "In our tests on 44 magnetic insulators of 3d metals, HSE06 missed the measured gap, mostly an edge of absorption, by 0.7 eV on average, and was usually too wide."}, "notes": ["Whether the gap is direct is left open, since the calculated cell is nearly 5 copies of a smaller one, whose bands it folds together.", "The remaining notes are on the crystal's structure and ground state.", "r²SCAN+U can choose the wrong magnetic order, or give one to a crystal that really has none."], "structure": {"cell": {"a": 4.708, "b": 5.733, "c": 13.606, "alpha": 81.2, "beta": 89.77, "gamma": 89.65}, "sites": [["Fe", "1a", 0, 0, 0], ["Fe", "1a", -0.0027, 0.4091, 0.7997], ["Fe", "1a", 0.006, 0.8105, 0.5941], ["Fe", "1a", 0.4962, 0.5036, 0.0011], ["Fe", "1a", 0.4986, 0.3111, 0.5995], ["Fe", "1a", 0.5003, 0.9062, 0.7986], ["Fe", "1a", 0.5021, 0.0982, 0.1997], ["Fe", "1a", 0.5117, 0.6941, 0.3956], ["Fe", "1a", 0.9793, 0.2301, 0.3954], ["Fe", "1a", 0.9847, 0.5991, 0.2077], ["O", "1a", 0.7993, 0.5044, 0.346], ["F", "1a", 0.1942, 0.6781, 0.0629], ["F", "1a", 0.1959, 0.4894, 0.6586], ["F", "1a", 0.2008, 0.9051, 0.451], ["F", "1a", 0.1987, 0.0857, 0.8585], ["F", "1a", 0.2052, 0.2654, 0.2687], ["F", "1a", 0.2864, 0.3806, 0.4625], ["F", "1a", 0.2962, 0.181, 0.0608], ["F", "1a", 0.2993, 0.5861, 0.8592], ["F", "1a", 0.3025, 0.9882, 0.656], ["F", "1a", 0.3012, 0.7806, 0.2575], ["F", "1a", 0.6891, 0.637, 0.5426], ["F", "1a", 0.6991, 0.8231, 0.9391], ["F", "1a", 0.7021, 0.416, 0.1399], ["F", "1a", 0.7013, 0.2284, 0.7378], ["F", "1a", 0.7143, 0.0196, 0.3398], ["F", "1a", 0.7961, 0.3227, 0.9393], ["F", "1a", 0.7983, 0.919, 0.1393], ["F", "1a", 0.8041, 0.7324, 0.7369], ["F", "1a", 0.8022, 0.1385, 0.5317]], "relaxed_in": "r²SCAN+U (U = 2.5 eV on Fe)", "starting_structure": "a calculated one from the Materials Project"}, "values": {"band_gap_eV": 1.84, "gap_type": null, "least_direct_gap_eV": null, "sizes_of_the_largest_moments_within_atomic_spheres_μB": {"Fe": 3.87, "O": 0.24}}, "ground_state": {"method": "r²SCAN+U", "program": "dft", "energy_above_hull_meV_per_atom": 15, "band_gap_eV": 1.24, "magnetic_order": "ferrimagnetic"}, "run_times": {"this_property": ["HSE06 single point with band energies (30 atoms, 24 k-points, bands at 4 k-points, spin-polarised): 2.3 min on 16 vCPUs (AMD EPYC)."]}}